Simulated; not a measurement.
{"formula": "CaSi", "space_group": "Cmcm", "property": "pair of antisites", "of": {"defect": "Ca and Si on each other's sites", "charge": 0}, "method": {"name": "r²SCAN supercell, relaxed in a fixed cell", "program": "dft", "known_error": "It wasn't checked against measurement; in our tests larger cells changed it by up to 0.52 eV, and may change it by more where the two atoms aren't neighbours or leave their sites."}, "notes": ["Two nearby atoms of unlike elements, from among Ca and Si, were exchanged in a supercell of 48 atoms that repeats every 10.7 Å, and all atoms were relaxed in the fixed cell."], "values": {"energy_to_exchange_two_nearby_atoms_eV": 4.61}, "structure": {"cell": {"a": 4.546, "b": 10.69, "c": 3.902}, "sites": [["Ca", "4c", 0, 0.1383, 0.25], ["Si", "4c", 0, 0.4313, 0.25]], "relaxed_in": "r²SCAN", "starting_structure": "a measured one from the Crystallography Open Database"}, "ground_state": {"method": "r²SCAN", "program": "dft", "energy_above_hull_meV_per_atom": 0, "magnetic_order": "none"}, "notes_on_the_results": {"notes": ["The cheapest pair that stays exchanged is Ca–Si (3.13 Å), whose exchange takes 4.61 eV.", "The mean distance to the atoms that were nearest to each site goes from 3.12 to 2.86 Å with Si on Ca's site (1 Ca and 6 Si, which end at 2.68 to 2.96 Å) and from 2.44 to 3.00 Å with Ca on Si's site (2 Si). The distances that shorten by 0.4 Å or more, to under 3.6 Å, are 2 Ca–Si from 3.54 to 2.96 Å and 2 Si–Si from 3.17 to 2.68 Å. In all, 1 Si and 1 Ca move by 0.8 to 1.1 Å.", "A learned potential (PET-OMat) gave DFT its first guess. It also pushed the atoms around this pair to look for other minima, and the lowest that it reached in that way went back in DFT. Ca–Si (3.09 Å) and Ca–Si (3.17 Å) don't count, since on relaxing one of the two atoms goes back to its own site. But the exchange of Ca–Si (3.09 Å) then leaves another defect, with an atom of Si 2.3 Å from the nearest Si site. That takes only about 4.1 eV, on the relaxation's k-points and with no further check, so the crystal may disorder more easily than its swap suggests."]}, "run_times": {"this_property": ["The learned potential PET-OMat, relaxations of a supercell with an antisite pair (48 atoms, 3 defect positions): 25 s on 16 vCPUs (Intel Xeon).", "r²SCAN relaxation in a fixed cell, 5 runs (48 atoms, 16 k-points): from 20 s (4 steps) to 91 s (13 steps) on 16 vCPUs (AMD EPYC), summing to 5.0 min.", "r²SCAN single point, 2 runs (4 atoms): 3 s (192 k-points) and 13 s (1,728 k-points) on 4 vCPUs.", "r²SCAN single point (48 atoms, 144 k-points): 58 s on 16 vCPUs (AMD EPYC).", "Together these used 1.7 vCPU-hours.", "Its runs, timed or not, include those on the perfect crystal."]}}